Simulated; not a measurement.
{"formula": "Ga2Te5", "space_group": "I4/m", "property": "Seebeck coefficient against doping and temperature", "of": {"carriers": "electrons"}, "method": {"name": "Boltzmann equation at a constant relaxation time, on HSE06's bands with spin–orbit coupling, as our own script fitted them to its levels and r²SCAN's", "program": "The DFT code and BoltzTraP2 26.3.1", "known_error": "In our only tests with gaps over 1 eV in r²SCAN, on three oxides and TiCoSb, whose gaps reach 2.2 eV, it fell short of all 14 measured coefficients, typically by a third."}, "notes": ["BoltzTraP2 interpolated the bands from 488 k-points that symmetry leaves distinct, and misses further points near the edges by about 4 meV.", "Each mass is that of one parabolic band with as many electrons and the same conductivity or Seebeck coefficient.", "The values without an axis are for grains of all orientations side by side.", "While one sign of carrier conducts, the coefficient depends on how the relaxation time changes with energy, and not on its length. The second set of values has scattering in proportion to the density of states, which in doped crystals missed measurements by more, nearly always falling short, and sometimes had the wrong sign.", "Doping only moves the Fermi level in the static crystal's bands, which is crude at 10²¹ per cm³. Phonon drag and polarons are left out, and whether the crystal can be so doped or so heated isn't calculated.", "The remaining notes are on the crystal's structure and ground state.", "Without spin–orbit coupling, a narrow gap in r²SCAN+rVV10 of a compound of Sb, Te, Hg or Tl can be too wide as well as too narrow."], "caution": "Some of these results are doubtful; see the notes after them.", "structure": {"cell": {"a": 8.011, "c": 6.86}, "sites": [["Ga", "4d", 0, 0.5, 0.25], ["Te", "2a", 0, 0, 0], ["Te", "8h", 0.1851, 0.33, 0]], "relaxed_in": "r²SCAN+rVV10", "starting_structure": "a calculated one from the Materials Project"}, "values": {"net_doping_per_cm3": [1e+18, 1e+19, 1e+20, 1e+21], "seebeck_coefficient_microvolt_per_K": {"300 K": [-441, -252, -110, -52], "600 K": [-571, -376, -201, -92], "900 K": [-655, -458, -271, -123]}, "seebeck_coefficient_with_scattering_by_density_of_states_microvolt_per_K": {"300 K": [-358, -171, -42, 17], "600 K": [-467, -272, -100, 7], "900 K": [-542, -346, -159, -19]}, "seebeck_coefficient_by_axis_microvolt_per_K": {"a": {"300 K": [-435, -246, -106, -63], "600 K": [-570, -375, -204, -106], "900 K": [-662, -466, -281, -138]}, "c": {"300 K": [-448, -259, -114, -40], "600 K": [-572, -376, -198, -73], "900 K": [-645, -448, -258, -102]}}, "conductivity_over_relaxation_time_1e18_per_ohm_m_s": {"300 K": [0.13, 1.2, 11, 64], "600 K": [0.1, 1.0, 9.1, 58], "900 K": [0.076, 0.75, 7.1, 50]}, "conductivity_over_relaxation_time_by_axis_1e18_per_ohm_m_s": {"a": {"300 K": [0.11, 1.0, 8.8, 54], "600 K": [0.083, 0.82, 7.3, 50], "900 K": [0.063, 0.63, 5.9, 44]}, "c": {"300 K": [0.16, 1.6, 15, 86], "600 K": [0.14, 1.4, 13, 74], "900 K": [0.1, 1.0, 9.5, 61]}}, "undoped_seebeck_coefficient_microvolt_per_K": {"900 K": -214}, "undoped_seebeck_coefficient_with_scattering_by_density_of_states_microvolt_per_K": {"900 K": -614}, "undoped_seebeck_coefficient_by_axis_microvolt_per_K": {"a": {"900 K": 26}, "c": {"900 K": -742}}, "undoped_conductivity_over_relaxation_time_1e18_per_ohm_m_s": {"900 K": 0.0031}, "undoped_conductivity_over_relaxation_time_by_axis_1e18_per_ohm_m_s": {"a": {"900 K": 0.0032}, "c": {"900 K": 0.0029}}, "undoped_carriers_of_each_sign_per_cm3": {"900 K": 2.5e+16}, "fermi_level_above_the_conduction_band_bottom_eV": {"300 K": [-0.06, 0.0, 0.1, 0.29], "600 K": [-0.2, -0.08, 0.06, 0.26], "900 K": [-0.38, -0.2, -0.01, 0.22]}, "conductivity_mass_in_electron_masses": {"300 K": [0.22, 0.23, 0.26, 0.44], "600 K": [0.28, 0.28, 0.31, 0.49], "900 K": [0.37, 0.37, 0.4, 0.57]}, "seebeck_mass_in_electron_masses": {"300 K": [0.66, 0.69, 0.87, 1.8], "600 K": [0.91, 0.93, 1.0, 1.6], "900 K": [1.2, 1.2, 1.2, 1.6]}, "highest_power_factor_over_relaxation_time_1e10_W_per_m_K2_s": {"300 K": 18, "600 K": 50, "900 K": 78}, "doping_at_that_power_factor_per_cm3": {"300 K": 1e+21, "600 K": 8e+20, "900 K": 7e+20}, "seebeck_coefficient_at_that_power_factor_microvolt_per_K": {"300 K": -52, "600 K": -100, "900 K": -147}, "with_a_coefficient_of_at_least_100_microvolt_per_K": {"highest_power_factor_over_relaxation_time_1e10_W_per_m_K2_s": {"300 K": 13}, "doping_at_that_power_factor_per_cm3": {"300 K": 1e+20}, "seebeck_coefficient_at_that_power_factor_microvolt_per_K": {"300 K": -101}}, "gap_of_these_bands_eV": 1.44}, "ground_state": {"method": "r²SCAN+rVV10", "program": "dft", "energy_above_hull_meV_per_atom": 0, "magnetic_order": "none"}, "notes_on_the_results": {"notes": ["The bands are r²SCAN's, corrected by a fit to HSE06's own levels at 36 k-points. Near the edges the fit misses a point that is left out of it by about 7 meV, on average.", "The bands have a gap of 1.44 eV, against a gap of 1.14 eV in r²SCAN with spin–orbit coupling.", "Within 0.3 eV of their bottom, the conduction bands have minima at a point near k = (0.5, 0.5, 0.25) (4 valleys), at a point near k = (0, 0, 0.58) (2 valleys, 0.06 eV higher), at the zone-boundary point k = (1, 0, 0) (one valley, 0.11 eV higher) and at a point near k = (0.29, 0.15, 0) (4 valleys, 0.28 eV higher). Here k is in the reciprocal axes of the conventional cell. Valleys with a barrier of under 15 meV between them count as one.", "The undoped values hang on the gap, and the coefficient above all on the assumption that electrons and holes have the same relaxation time. At 900 K they hold only for a perfect crystal, since a real one's defects can outnumber so few carriers. At 300 and 600 K the gap is too wide for the sums to give them.", "The highest power factor is sought among the dopings of 10¹⁷ to 10²¹ per cm³ that give the coefficient the carriers' own sign, and leave the Fermi level within 0.5 eV of the gap. At 300 K it is still rising at one of those limits. At 300 K its coefficient is under 100 μV/K in size, so the carriers' own conduction of heat would leave a poor thermoelectric.", "The remaining notes are on the crystal's structure and ground state.", "Only estimates put some other structures of this formula higher, so one may still be lower. They rest on stored DFT results in the DFT code's r²SCAN, shifted by a fit to the scale of the DFT code's r²SCAN+rVV10. Only the shift depends on structures that a learned potential relaxed."]}, "run_times": {"this_property": ["r²SCAN single point, 2 runs (7 atoms): 5 s (45 k-points) and 14 s (192 k-points) on 4 vCPUs.", "r²SCAN single point with band energies, 2 runs (7 atoms, 45 k-points): 9 s (bands at 30 k-points) and 15 s (bands at 43 k-points) on 4 vCPUs (Intel Xeon).", "r²SCAN+SOC single point with band energies, 6 runs (7 atoms, 45 k-points): from 16 s (bands at 32 k-points) to 71 s (bands at 132 k-points) on 16 vCPUs (AMD EPYC), summing to 4.0 min.", "r²SCAN+SOC single point with band energies, 2 runs (7 atoms, 45 k-points): 18 s (bands at 4 k-points) and 37 s (bands at 6 k-points) on 4 vCPUs (AMD EPYC).", "Gaussian-process model of a hybrid's correction to the bands, 3 runs: 1 to 2 s each on 4 vCPUs (AMD EPYC), summing to 5 s.", "HSE06+SOC single point with band energies, 2 runs (7 atoms, 3×3×3 k-mesh, light settings): 4.1 min (bands at 12 k-points) and 7.3 min (bands at 18 k-points) on 16 vCPUs (AMD EPYC).", "BoltzTraP2, band interpolation and Boltzmann transport (7 atoms, 8 bands, 488 irreducible k-points): 19 s on 4 vCPUs (AMD EPYC).", "BoltzTraP2, band interpolation and search for valleys (7 atoms, 8 bands, 488 irreducible k-points): 16 s on 4 vCPUs (AMD EPYC).", "Together these used 4.2 vCPU-hours."]}}